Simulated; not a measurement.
{"formula": "C13H7Cl2FO2", "space_group": "P2_1", "property": "spin–orbit splittings at the band edges", "method": {"name": "r²SCAN with spin–orbit coupling", "program": "dft", "known_error": "In our tests on 11 semiconductors with no atom heavier than tellurium, r²SCAN's split-off energies were typically 5% under the measured ones (in Carrier and Wei, arXiv:cond-mat/0403409), while its gaps are usually too narrow, and its spin splittings have had only one test against measurement (Sakano et al., arXiv:1205.3005)."}, "notes": ["The bands, and so the gap, were made self-consistent with spin–orbit coupling, with no atom moved.", "Coordinates of k are in the reciprocal axes of the conventional cell.", "The remaining notes are on the crystal's structure and ground state.", "In a crystal of molecules, the gap in r²SCAN+rVV10 was typically 35 to 45% narrower than by G₀W₀ in our tests."], "values": {"r²SCAN_gap_without_the_coupling_eV": 2.93, "r²SCAN_gap_with_the_coupling_eV": 2.93, "valence_top_at": "zone-boundary point k = (0.5, 0, 0)", "conduction_bottom_at": "zone-boundary point k = (0.5, 0, −0.5)", "valence_spin_splitting_meV": 0, "valence_spin_splitting_coefficient_α_eV_Å": "under 0.05", "conduction_spin_splitting_meV": 0, "conduction_spin_splitting_coefficient_α_eV_Å": "under 0.05"}, "structure": {"cell": {"a": 12.045, "b": 3.777, "c": 12.661, "beta": 104.29}, "sites": [["C", "2a", 0.0591, 0, 0.2862], ["C", "2a", 0.1097, 0.665, 0.1284], ["C", "2a", 0.1349, 0.4736, 0.6063], ["C", "2a", 0.1364, 0.5505, 0.7137], ["C", "2a", 0.1397, 0.855, 0.226], ["C", "2a", 0.189, 0.5649, 0.0716], ["C", "2a", 0.2267, 0.5809, 0.5659], ["C", "2a", 0.2267, 0.7302, 0.7812], ["C", "2a", 0.2563, 0.9291, 0.2679], ["C", "2a", 0.3031, 0.6483, 0.116], ["C", "2a", 0.3179, 0.7573, 0.6339], ["C", "2a", 0.3194, 0.8335, 0.7414], ["C", "2a", 0.3384, 0.8271, 0.2147], ["H", "2a", 0.0651, 0.3269, 0.5547], ["H", "2a", 0.1612, 0.4186, -0.0038], ["H", "2a", 0.2271, 0.5216, 0.4825], ["H", "2a", 0.2243, 0.7907, 0.8642], ["H", "2a", 0.2812, 0.0739, 0.344], ["H", "2a", 0.3904, 0.9758, 0.793], ["H", "2a", 0.428, 0.887, 0.2487], ["O", "2a", 0.0516, 0.4254, 0.762], ["O", "2a", 0.089, 0.1784, 0.3674], ["Cl", "2a", 0.4036, 0.515, 0.0474], ["Cl", "2a", 0.432, 0.8909, 0.5816], ["F", "2a", -0.0011, 0.0643, 0.9139]], "relaxed_in": "r²SCAN+rVV10", "starting_structure": "a measured one from the Crystallography Open Database"}, "ground_state": {"method": "r²SCAN+rVV10", "program": "dft", "energy_above_hull_meV_per_atom": 281, "magnetic_order": "none"}, "notes_on_the_results": {"notes": ["Without the coupling, neither edge is a threefold level that lies clear of the other bands, so no split-off energy is given.", "Spins at the valence edge: the band's two branches lie within 1 meV of each other. Near the zone-boundary point k = (0.5, 0, 0) they have no splitting that is linear in k, or one with a coefficient under 0.05 eV Å.", "Spins at the conduction edge: the band's two branches lie within 1 meV of each other. Near the zone-boundary point k = (0.5, 0, −0.5) they have no splitting that is linear in k, or one with a coefficient under 0.05 eV Å.", "The remaining notes are on the crystal's structure and ground state.", "Its volume ends 5% smaller than in the measured structure from which it began. The calculation leaves out thermal and zero-point expansion."]}, "run_times": {"this_property": ["r²SCAN single point, 2 runs (50 atoms): 13 s (72 k-points) and 16 s (18 k-points) on 16 vCPUs.", "r²SCAN single point with band energies, 2 runs (50 atoms, 18 k-points): 26 s (bands at 73 k-points) and 28 s (bands at 23 k-points) on 16 vCPUs.", "r²SCAN+SOC single point with band energies (50 atoms, 18 k-points, with a search for the band edges over many further k-points): 1.7 min on 16 vCPUs (AMD EPYC).", "Together these used 49 vCPU-minutes."]}}